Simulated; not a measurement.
{"material": "amorphous Ti₉₁Ta₉ oxide", "nominal_atomic_percent": {"O": 67.16, "Ta": 2.96, "Ti": 29.89}, "how_its_cells_were_made": "The learned potential PET-MAD-S 1.6 cooled 6 melts of about 99 atoms (starting temperature 2800 to 3200 K) at 62 to 70 K/ps, with its pressure corrected to DFT's, to 45% of their starting temperature, and then to 300 K in a few ps. VASP, in r²SCAN+rVV10 without spin, then relaxed each glass's atoms and volume at 0 K. Springs kept the hot anions from pairing. So fast a quench leaves more disorder than a real glass has, and the composition may really crystallise or unmix.", "cell": "Number 1 of 6. One cell's values scatter about the glass's.", "atoms_in_the_cell": {"O": 65, "Ta": 2, "Ti": 30}, "structure": {"method": "A learned potential's quench, last relaxed in r²SCAN+rVV10 by our DFT code.", "cubic_cell_side_angstrom": 10.291, "positions_angstrom": {"O": [[5.82, 6.88, 6.63], [2.57, 2.53, 0.36], [6.69, 6.79, 3.49], [7.88, 7.46, 1.59], [10.03, 9.25, 6.14], [5.15, 2.51, 0.9], [3.01, 3.98, 2.26], [1.53, 2.07, 3.98], [5.09, 7.6, 8.93], [2.29, 6.48, 3.23], [6.16, 1.36, 3.35], [1.82, 9.33, 3.74], [7.9, 2.54, 0.07], [7.41, 3.75, 2.45], [8.19, 7.53, 6.89], [8.02, 0.73, 6.16], [4.0, 3.55, 9.0], [8.03, 5.24, 0.35], [6.15, 5.04, 8.8], [1.8, 10.18, 6.79], [10.23, 7.99, 2.75], [7.55, 7.94, 9.39], [3.49, 0.9, 2.05], [5.09, 1.73, 6.89], [2.48, 7.84, 8.55], [4.95, 9.2, 3.58], [8.26, 0.3, 9.01], [7.85, 5.27, 5.4], [5.72, 0.95, 9.31], [2.11, 8.58, 1.01], [5.45, 4.27, 6.29], [2.16, 7.7, 5.88], [5.23, 4.68, 3.67], [9.95, 8.72, 8.58], [5.43, 5.06, 1.07], [4.19, 6.49, 5.04], [0.24, 1.72, 6.05], [8.45, 5.48, 8.15], [8.9, 5.63, 2.83], [7.72, 9.11, 3.69], [3.05, 0.99, 8.8], [4.21, 9.21, 6.92], [8.34, 1.12, 2.03], [9.9, 6.91, 4.93], [3.02, 5.87, 0.02], [8.59, 2.6, 4.41], [2.39, 2.69, 7.06], [1.18, 4.23, 9.01], [4.25, 9.58, 10.19], [6.61, 9.57, 7.63], [0.18, 1.7, 9.23], [2.93, 4.16, 5.25], [3.33, 0.81, 5.06], [3.26, 5.62, 7.56], [9.63, 9.44, 0.74], [4.86, 7.53, 1.46], [0.21, 6.65, 10.19], [6.52, 9.64, 1.05], [9.96, 0.25, 3.85], [0.82, 0.95, 1.45], [10.0, 4.03, 6.56], [7.67, 2.8, 7.68], [0.53, 6.54, 7.43], [0.14, 3.38, 1.81], [0.48, 4.44, 4.23]], "Ta": [[3.89, 7.31, 6.83], [3.57, 7.74, 0.13]], "Ti": [[1.0, 8.5, 7.35], [9.19, 1.06, 0.08], [9.26, 5.85, 6.44], [4.04, 1.16, 0.12], [6.09, 9.35, 9.53], [3.95, 3.91, 7.19], [3.56, 0.58, 6.95], [6.82, 6.68, 8.17], [8.65, 7.35, 3.56], [6.2, 8.47, 2.44], [1.23, 3.34, 5.47], [8.86, 2.49, 6.22], [7.65, 4.16, 9.18], [1.77, 2.48, 8.9], [1.7, 2.48, 2.12], [8.58, 9.27, 7.37], [1.21, 0.38, 5.02], [3.47, 5.11, 3.79], [3.97, 4.19, 0.53], [6.0, 5.56, 5.1], [4.45, 0.61, 3.57], [9.37, 3.93, 3.17], [9.13, 7.8, 0.13], [0.88, 9.51, 1.99], [7.07, 5.56, 1.82], [1.43, 5.98, 8.98], [1.29, 7.54, 4.17], [6.62, 1.18, 7.67], [8.23, 0.61, 3.83], [6.82, 2.25, 1.71]]}}, "density": {"method": "The volume that VASP's r²SCAN+rVV10 gave after the learned potential's quench.", "known_error": "It was 4% from the measured density (root mean square) in 45 oxide glasses and dense films.", "g_per_cm3": 4.32}, "thermal_conductivity": {"method": "Calculated by the harmonic theory of Allen and Feldman, in r²SCAN+rVV10 without spin, by our plane-wave PAW DFT code. That relaxed the cell's atoms again at its volume, to 0.003 eV/Å, and found its force constants by perturbation theory, at 500 eV and Γ. They were interpolated to 4×4×4 wavevectors, with the long-ranged forces of the Born charges. A mode's diffusivity sums its couplings to the others by the heat flux, and we gave that sum's delta function a Gaussian's standard deviation of 1.3 meV, which is four spacings of the lower half of the modes. The modes have Bose–Einstein statistics, and the structure is frozen at every temperature. Anharmonicity, the long free paths of sound waves, any electrons' heat and a film's interfaces are left out.", "known_error": "It usually reads low, and it failed its check on films. For about 55 bulk oxide glasses at room temperature, it gave a median 0.8 of the measured value, and 0.65 to 1.1 for eight in ten. About a quarter of those were measured as diffusivities, which we multiplied by our own heat capacities. For 19 oxide and nitride films the median was 0.8 too, but that range was 0.5 to 1.6, and it predicted the changes between one laboratory's films no better than assuming none. In–Zn and In–Ga–Zn oxides read 0.45 to 0.75, and no oxide of Hf or Zr could be checked. Other temperatures are nearly unchecked, and the cold values can be much lower still, as Si₃N₄'s was at 100 K.", "cautions": ["Some of these results are doubtful; see the notes after them."], "at_300_k_w_per_m_k": 1.17, "along_x_y_and_z_at_300_k_w_per_m_k": [1.19, 1.22, 1.12], "by_temperature_w_per_m_k": {"100 K": 0.506, "150 K": 0.759, "200 K": 0.945, "250 K": 1.08, "300 K": 1.17, "400 K": 1.29, "500 K": 1.36, "600 K": 1.4}, "notes_on_the_results": {"cautions": ["In this cell, the Bragg reflections are near or over our limit for a glass, so there may be some crystalline order."]}}, "dielectric_response": {"method": "Perturbation theory in r²SCAN+rVV10 by our DFT code, on a shifted 2×2×2 mesh, with the ions' part from the harmonic modes at Γ. One soft mode can dominate that part in a cell.", "known_error": "These weren't themselves checked against measurements. In 356 oxide cells both constants were a median 2% above those of a method in VASP, whose static constant erred by about 25% against measured oxides. That one was 1.6 to 1.8 times too high for five of nine films with much La or Zr, and only 0.4 to 0.6 of the four highest measured constants, those of Nb₂O₅, SrTa₂O₆, LaLuO₃ and a bismuth borate.", "electronic_dielectric_constant": 5.72, "static_dielectric_constant": 34.5, "mean_born_charges_e": {"O": -2.7, "Ta": 6.82, "Ti": 5.4}}, "run_times": ["r²SCAN+rVV10 relaxation, perturbation theory with a field and Allen–Feldman sums in our DFT code (97 atoms): 520 s on 16 vCPUs (AMD EPYC)."]}